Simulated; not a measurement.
{"formula": "Cu4Sn7S16", "space_group": "R3m", "property": "spin–orbit splittings at the band edges", "method": {"name": "r²SCAN with spin–orbit coupling", "program": "dft", "known_error": "In our tests on 11 semiconductors with no atom heavier than tellurium, r²SCAN's split-off energies were typically 5% under the measured ones (in Carrier and Wei, arXiv:cond-mat/0403409), while its gaps are usually too narrow, and its spin splittings have had only one test against measurement (Sakano et al., arXiv:1205.3005)."}, "notes": ["The bands, and so the gap, were made self-consistent with spin–orbit coupling, with no atom moved.", "Coordinates of k are in the reciprocal axes of the conventional cell.", "The remaining notes are on the crystal's structure and ground state.", "r²SCAN puts Cu's and Ag's filled d levels too high, so such a compound's gap is typically 0.6 to 1.1 eV too narrow, and can close."], "caution": "The crystal's structure or ground state is in some doubt; see the notes after the results.", "values": {"r²SCAN_gap_without_the_coupling_eV": 0.05, "r²SCAN_gap_with_the_coupling_eV": 0.06, "valence_top_at": "zone-boundary point k = (0, 0.5, 1)", "conduction_bottom_at": "Γ", "valence_spin_splitting_meV": 0, "valence_spin_splitting_coefficient_α_eV_Å": "under 0.05", "conduction_spin_splitting_meV": 0, "conduction_spin_splitting_coefficient_α_eV_Å": "under 0.05"}, "measured": ["Measured on Cu4Sn7S16 (rhombohedral, R-3m): band gap 0.63 eV (powder, 300 K, UV-Vis diffuse reflectance).", "Measured on Cu4Sn7S16 (trigonal, R-3m): band gap 0.8 eV."], "structure": {"cell": {"a": 7.382, "c": 36.37}, "sites": [["Cu", "3a", 0, 0, 0], ["Cu", "3a", 0, 0, 0.1076], ["Cu", "3a", 0, 0, 0.295], ["Cu", "3a", 0, 0, 0.5875], ["Sn", "3a", 0, 0, 0.7981], ["Sn", "9b", 0.1634, 0.8366, 0.3776], ["Sn", "9b", 0.1659, 0.8341, 0.8799], ["S", "3a", 0, 0, 0.1713], ["S", "3a", 0, 0, 0.4191], ["S", "3a", 0, 0, 0.6725], ["S", "3a", 0, 0, 0.9207], ["S", "9b", 0.159, 0.841, 0.2533], ["S", "9b", 0.1616, 0.8384, 0.7538], ["S", "9b", 0.171, 0.829, 0.5049], ["S", "9b", 0.1736, 0.8264, 0.0038]], "relaxed_in": "r²SCAN", "starting_structure": "a calculated one from the Materials Project"}, "ground_state": {"method": "r²SCAN", "program": "dft", "energy_above_hull_meV_per_atom": 13, "magnetic_order": "none"}, "notes_on_the_results": {"notes": ["Without the coupling, neither edge is a threefold level that lies clear of the other bands, so no split-off energy is given.", "Spins at the valence edge: the band's two branches lie within 1 meV of each other. Near the zone-boundary point k = (0, 0.5, 1) they have no splitting that is linear in k, or one with a coefficient under 0.05 eV Å.", "Spins at the conduction edge: the band's two branches lie within 1 meV of each other. Near Γ they have no splitting that is linear in k, or one with a coefficient under 0.05 eV Å. The fit gives about 0.029, which is too small to be resolved here.", "The remaining notes are on the crystal's structure and ground state.", "The ground state's band edges weren't searched for again with spin–orbit coupling, so its gap with that may be too wide."]}, "run_times": {"this_property": ["r²SCAN+SOC single point with band energies (27 atoms, 49 k-points, with a search for the band edges over many further k-points): 1.9 min on 16 vCPUs (AMD EPYC)."]}}